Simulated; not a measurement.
{"series": "Responses to fields and strains: Fluorite oxides with 2 Ce on cation sites, in a cell of 32 formula units, as a (111) film at +3% strain", "what_changes": "the host", "about": "These values are gathered from the members' own records, and the series may have further members that aren't given here. A pair of members is compared in the methods that have both. The methods disagree on it if two put it in opposite orders, each by more than any stated margin, and it's otherwise too close to tell if one is within that margin. Signs are counted likewise. A percentage is null where the mean size is within the margin. Agreement between methods doesn't show that they're right.", "quantities": [{"quantity": "the polar phase's static permittivity normal to the film", "methods_and_checks": ["DFT, for one domain at 0 K, from structures that the learned potential PET-MAD proposed. Each functional has its own relaxations. Against measurements, the static permittivity of stress-free cells in r²SCAN+rVV10 had errors of −31 to +145% (8 values) in HfO2 and its alloys and −11 to +27% (6 values) in ZrO2 and its alloys."], "members": [{"member": "Hf0.5Zr0.5O2", "r²SCAN+rVV10": 27.8, "r²SCAN": 30.0, "PBEsol": 29.6, "LDA": 27.4}, {"member": "HfO2", "r²SCAN+rVV10": 24.5, "r²SCAN": 26.3, "PBEsol": 26.2, "LDA": 24.5}, {"member": "ZrO2", "note": "In r²SCAN the polar cell lies 27% of the way from the pure phase to the tetragonal phase, so its piezoelectric constants can be far from an undistorted one's.", "r²SCAN+rVV10": 34.3, "r²SCAN": 40.1, "PBEsol": 36.5, "LDA": 33.3}], "agreement": {"margin": 0.3, "all methods": {"on_each_member's_sign": {"agree": 3, "disagree": 0}, "on_each_pair's_order": {"agree": 3, "disagree": 0}}, "r²SCAN against r²SCAN+rVV10": {"on_each_member's_sign": {"agree": 3, "disagree": 0}, "on_each_pair's_order": {"agree": 3, "disagree": 0}, "mean_difference": 3.27, "mean_absolute_difference_as_percent_of_the_mean_size": 11.3, "mean_absolute_difference_in_changes_between_members_as_percent_of_their_mean_size": 40.8}, "PBEsol against r²SCAN+rVV10": {"on_each_member's_sign": {"agree": 3, "disagree": 0}, "on_each_pair's_order": {"agree": 3, "disagree": 0}, "mean_difference": 1.9, "mean_absolute_difference_as_percent_of_the_mean_size": 6.6, "mean_absolute_difference_in_changes_between_members_as_percent_of_their_mean_size": 5.1}, "LDA against r²SCAN+rVV10": {"on_each_member's_sign": {"agree": 3, "disagree": 0}, "on_each_pair's_order": {"agree": 3, "disagree": 0}, "mean_difference": -0.467, "mean_absolute_difference_as_percent_of_the_mean_size": 1.6, "mean_absolute_difference_in_changes_between_members_as_percent_of_their_mean_size": 10.2}}}, {"quantity": "the polar phase's e33, in C/m²", "methods_and_checks": ["DFT, for one domain at 0 K, from structures that the learned potential PET-MAD proposed. Each functional has its own relaxations. Signs are for an axis along the polarisation, as counted from the fluorite structure. This quantity wasn't checked against measurements in HfO2 or ZrO2."], "members": [{"member": "Hf0.5Zr0.5O2", "r²SCAN+rVV10": -1.94, "r²SCAN": -2.47, "PBEsol": -1.87, "LDA": -1.69}, {"member": "HfO2", "r²SCAN+rVV10": -1.89, "r²SCAN": -2.71, "PBEsol": -1.83, "LDA": -1.58}, {"member": "ZrO2", "note": "In r²SCAN the polar cell lies 27% of the way from the pure phase to the tetragonal phase, so its piezoelectric constants can be far from an undistorted one's.", "r²SCAN+rVV10": -2.26, "r²SCAN": -2.81, "PBEsol": -2.21, "LDA": -2.03}], "agreement": {"margin": 0.015, "all methods": {"on_each_member's_sign": {"agree": 3, "disagree": 0}, "on_each_pair's_order": {"agree": 2, "disagree": 1}}, "r²SCAN against r²SCAN+rVV10": {"on_each_member's_sign": {"agree": 3, "disagree": 0}, "on_each_pair's_order": {"agree": 2, "disagree": 1}, "mean_difference": -0.633, "mean_absolute_difference_as_percent_of_the_mean_size": 31.2, "mean_absolute_difference_in_changes_between_members_as_percent_of_their_mean_size": 78.4}, "PBEsol against r²SCAN+rVV10": {"on_each_member's_sign": {"agree": 3, "disagree": 0}, "on_each_pair's_order": {"agree": 3, "disagree": 0}, "mean_difference": 0.06, "mean_absolute_difference_as_percent_of_the_mean_size": 3.0, "mean_absolute_difference_in_changes_between_members_as_percent_of_their_mean_size": 5.4}, "LDA against r²SCAN+rVV10": {"on_each_member's_sign": {"agree": 3, "disagree": 0}, "on_each_pair's_order": {"agree": 3, "disagree": 0}, "mean_difference": 0.263, "mean_absolute_difference_as_percent_of_the_mean_size": 13.0, "mean_absolute_difference_in_changes_between_members_as_percent_of_their_mean_size": 21.6}}}, {"quantity": "the polar phase's d33 with its plane clamped, in pm/V", "methods_and_checks": ["DFT, for one domain at 0 K, from structures that the learned potential PET-MAD proposed. Each functional has its own relaxations. Signs are for an axis along the polarisation, as counted from the fluorite structure. This quantity wasn't checked against measurements in HfO2 or ZrO2."], "members": [{"member": "Hf0.5Zr0.5O2", "r²SCAN+rVV10": -0.57, "r²SCAN": -0.72, "PBEsol": 0.04, "LDA": 0.47}, {"member": "HfO2", "r²SCAN+rVV10": -0.75, "r²SCAN": -1.37, "PBEsol": -0.33, "LDA": 0.14}, {"member": "ZrO2", "note": "In r²SCAN the polar cell lies 27% of the way from the pure phase to the tetragonal phase, so its piezoelectric constants can be far from an undistorted one's.", "r²SCAN+rVV10": 1.75, "r²SCAN": 4.46, "PBEsol": 2.75, "LDA": 2.93}], "agreement": {"margin": 0.05, "all methods": {"on_each_member's_sign": {"agree": 1, "disagree": 2}, "on_each_pair's_order": {"agree": 3, "disagree": 0}}, "r²SCAN against r²SCAN+rVV10": {"on_each_member's_sign": {"agree": 3, "disagree": 0}, "on_each_pair's_order": {"agree": 3, "disagree": 0}, "mean_difference": 0.647, "mean_absolute_difference_as_percent_of_the_mean_size": 113.4, "mean_absolute_difference_in_changes_between_members_as_percent_of_their_mean_size": 133.2}, "PBEsol against r²SCAN+rVV10": {"on_each_member's_sign": {"agree": 2, "disagree": 0, "too_close_to_tell": 1}, "on_each_pair's_order": {"agree": 3, "disagree": 0}, "mean_difference": 0.677, "mean_absolute_difference_as_percent_of_the_mean_size": 66.1, "mean_absolute_difference_in_changes_between_members_as_percent_of_their_mean_size": 23.2}, "LDA against r²SCAN+rVV10": {"on_each_member's_sign": {"agree": 1, "disagree": 2}, "on_each_pair's_order": {"agree": 3, "disagree": 0}, "mean_difference": 1.04, "mean_absolute_difference_as_percent_of_the_mean_size": 101.3, "mean_absolute_difference_in_changes_between_members_as_percent_of_their_mean_size": 11.6}}}, {"quantity": "the tetragonal phase's static permittivity normal to the film, with its fourfold axis at about 55° to the film's normal", "methods_and_checks": ["DFT, for one domain at 0 K, from structures that the learned potential PET-MAD proposed. Each functional has its own relaxations. Against measurements, the static permittivity of stress-free cells in r²SCAN+rVV10 had errors of −31 to +145% (8 values) in HfO2 and its alloys and −11 to +27% (6 values) in ZrO2 and its alloys."], "members": [{"member": "Hf0.5Zr0.5O2", "note": "In every method the tetragonal cell has distorted with the cell's own period, and only 7% of the Hf and Zr that could have eight bonds keep them. That can halve its permittivity.", "r²SCAN+rVV10": 24.4, "r²SCAN": 25.3, "PBEsol": 25.9, "LDA": 24.2}, {"member": "HfO2", "note": "In every method the tetragonal cell has distorted with the cell's own period, and only 7 to 20% of the Hf and Zr that could have eight bonds keep them. That can halve its permittivity.", "r²SCAN+rVV10": 22.8, "r²SCAN": 23.6, "PBEsol": 24.3, "LDA": 22.9}, {"member": "ZrO2", "note": "In every method the tetragonal cell has distorted with the cell's own period, and only 7 to 13% of the Hf and Zr that could have eight bonds keep them. That can halve its permittivity.", "r²SCAN+rVV10": 26.7, "r²SCAN": 27.9, "PBEsol": 28.1, "LDA": 26.1}], "agreement": {"margin": 0.3, "all methods": {"on_each_member's_sign": {"agree": 3, "disagree": 0}, "on_each_pair's_order": {"agree": 3, "disagree": 0}}, "r²SCAN against r²SCAN+rVV10": {"on_each_member's_sign": {"agree": 3, "disagree": 0}, "on_each_pair's_order": {"agree": 3, "disagree": 0}, "mean_difference": 0.967, "mean_absolute_difference_as_percent_of_the_mean_size": 3.9, "mean_absolute_difference_in_changes_between_members_as_percent_of_their_mean_size": 10.3}, "PBEsol against r²SCAN+rVV10": {"on_each_member's_sign": {"agree": 3, "disagree": 0}, "on_each_pair's_order": {"agree": 3, "disagree": 0}, "mean_difference": 1.47, "mean_absolute_difference_as_percent_of_the_mean_size": 6.0, "mean_absolute_difference_in_changes_between_members_as_percent_of_their_mean_size": 2.6}, "LDA against r²SCAN+rVV10": {"on_each_member's_sign": {"agree": 3, "disagree": 0}, "on_each_pair's_order": {"agree": 3, "disagree": 0}, "mean_difference": -0.233, "mean_absolute_difference_as_percent_of_the_mean_size": 1.2, "mean_absolute_difference_in_changes_between_members_as_percent_of_their_mean_size": 17.9}}}, {"quantity": "the monoclinic phase's static permittivity normal to the film, with its long axis (when stress-free) at about 55° to the film's normal, its twofold axis at about 55° to the film's normal and the normal within its obtuse angle", "methods_and_checks": ["DFT, for one domain at 0 K, from structures that the learned potential PET-MAD proposed. Each functional has its own relaxations. Against measurements, the static permittivity of stress-free cells in r²SCAN+rVV10 had errors of −31 to +145% (8 values) in HfO2 and its alloys and −11 to +27% (6 values) in ZrO2 and its alloys."], "members": [{"member": "Hf0.5Zr0.5O2", "r²SCAN+rVV10": 21.3, "r²SCAN": 21.7, "PBEsol": 22.2, "LDA": 21.0}, {"member": "HfO2", "r²SCAN+rVV10": 20.0, "r²SCAN": 20.4, "PBEsol": 20.9, "LDA": 20.0}, {"member": "ZrO2", "r²SCAN+rVV10": 22.8, "r²SCAN": 23.2, "PBEsol": 23.6, "LDA": 22.2}], "agreement": {"margin": 0.2, "all methods": {"on_each_member's_sign": {"agree": 3, "disagree": 0}, "on_each_pair's_order": {"agree": 3, "disagree": 0}}, "r²SCAN against r²SCAN+rVV10": {"on_each_member's_sign": {"agree": 3, "disagree": 0}, "on_each_pair's_order": {"agree": 3, "disagree": 0}, "mean_difference": 0.4, "mean_absolute_difference_as_percent_of_the_mean_size": 1.9, "mean_absolute_difference_in_changes_between_members_as_percent_of_their_mean_size": 0.0}, "PBEsol against r²SCAN+rVV10": {"on_each_member's_sign": {"agree": 3, "disagree": 0}, "on_each_pair's_order": {"agree": 3, "disagree": 0}, "mean_difference": 0.867, "mean_absolute_difference_as_percent_of_the_mean_size": 4.1, "mean_absolute_difference_in_changes_between_members_as_percent_of_their_mean_size": 3.6}, "LDA against r²SCAN+rVV10": {"on_each_member's_sign": {"agree": 3, "disagree": 0}, "on_each_pair's_order": {"agree": 3, "disagree": 0}, "mean_difference": -0.3, "mean_absolute_difference_as_percent_of_the_mean_size": 1.4, "mean_absolute_difference_in_changes_between_members_as_percent_of_their_mean_size": 21.4}}}]}